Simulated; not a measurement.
{"molecule": "AlCl(OtBu)", "what": "The cross section and rate for the ionisation of (tert-butoxo)chloroaluminium by electrons, with its polarisability, in the gas", "formula": "C4H9AlClO", "ligands": {"OtBu": "tert-butoxo"}, "about": "Each species is calculated as one molecule in vacuum, in its lowest form found. Molecules are chosen to fill series, and some have never been made.", "series": ["The ions of MCl(OtBu), in the gas", "The ions of Al(OtBu)X, in the gas", "The ions of AlClX, in the gas"], "method": {"structure": "The lowest form found of the neutral, a doublet, from starts that the learned potential OrbMol-v2 proposed. It was relaxed in ωB97X-D3(BJ), in PySCF.", "cross_section": "The binary-encounter-Bethe (BEB) model of Kim and Rudd (Phys. Rev. A 50, 3954), a formula with no fitted constant, on the binding and kinetic energies of Hartree–Fock orbitals from PySCF 2.15.1. Those are in def2-TZVP. The level with the largest share (96%) of the orbital that ωB97X-D3(BJ)'s ion lacks is moved to ωB97M-V's vertical ionisation energy, as is any that lies above that, and the others keep Hartree–Fock's energies, which are often too deep. The rates depend strongly on those levels, so they're rougher than the peak. It's the total over all the ions that a collision gives, but leaves out excitation followed by autoionisation. Orbitals of like energies are listed together. Atoms beyond Ne have that basis uncontracted, and SBKJC core potentials, after Huo and Kim (Chem. Phys. Lett. 319, 576). Ionisation from those cores is left out.", "on_G₀W₀'s_levels": "The same sum, on ωB97X-D3(BJ)'s orbitals in that basis, with their binding energies from PySCF's G₀W₀ (density-fitted, by analytic continuation), and with no level moved. Each estimates a band of the photoelectron spectrum, without spin–orbit coupling, though beyond about 20 eV a real band often breaks up into satellites. Levels that DFT puts deeper than 40 eV only keep DFT's energies, and are marked so. A level's make-up is Löwdin's, in the free atoms' orbitals. Each spin has levels of its own, which only roughly stand for the ion's multiplets.", "dipole_and_polarisability": "ωB97M-V without its VV10 term, in PySCF, with all electrons in x2c-TZVPPall and diffuse functions. The polarisability is the electronic part alone, from the dipole in small static fields."}, "checks_against_measurements": ["On 13 measured peak cross sections of main-group molecules (etchants, CO2 and halides of Si, Ga, Ge and Sn), BEB on Hartree–Fock's levels is off by a mean of 1.54 Å² (20.6%), and it misses the limits that were set beforehand (20% in values, 50% in their differences, and 85% of those with the right sign). Its mean signed error is -9.8%, and its largest is 3.71 Å². Its differences between related molecules are 38% off, and 10 of the 11 that are clearly not zero have the right sign. On those 13, BEB on G₀W₀'s levels is off by 22.7%, and misses the limits too. On 7 more (alcohols, oxides of nitrogen and C2H2), which are too few to judge, the two are off by 12.5% and 20.6%, or 16.1% and 19.5% with a rough value for SiMe4.", "The rates, and the cross sections away from the peak, aren't checked.", "On 240 measured photoelectron bands up to 20 eV, of 50 small closed-shell molecules with no metal (matched in order), G₀W₀ is off by a mean of 0.24 eV (1.6%) and at most 1.0 eV, which passes the limit of 3% that was set beforehand. On 58 measured first bands of closed shells, many with heavy atoms, G₀W₀ is off by a mean of 0.15 eV (1.3%) and at most 0.5 eV, which passes the limit of 3% that was set beforehand. Radicals' aren't checked.", "On 16 measured polarisabilities (of hydrides, halides, three metallocenes and OsO4), ωB97M-V is off by a mean of 0.31 Å³ (3.6%), which passes the limit of 6% that was set beforehand, as do its trends. It had no case like this one, so this counts as unchecked."], "vertical_ionisation_energy_eV": {"ωB97M-V": 8.21, "PBE0-D3(BJ)": 8.4, "r²SCAN-D4": 8.4, "B2GP-PLYP-D3(BJ)": 8.29, "CCSD(T)": 8.3}, "Hartree–Fock_orbitals_[binding_eV,kinetic_eV,electrons]": [[9.0, 14.5, 1, "moved to the ionisation energy"], [11.8, 45.6, 4], [12.6, 22.7, 2], [12.7, 25.8, 2], [13.7, 36.5, 4], [14.1, 29.0, 3], [14.4, 33.7, 1], [14.6, 29.3, 1], [14.9, 25.5, 1], [15.3, 28.7, 4], [16.9, 31.3, 4], [17.7, 34.7, 2], [20.9, 42.3, 2], [25.5, 34.9, 4], [28.9, 40.3, 2], [29.1, 15.0, 2], [36.1, 67.5, 2], [305.7, 435.9, 8], [558.8, 794.4, 2]], "BEB_cross_section_Å²": {"10 eV": 0.297, "12 eV": 0.623, "15 eV": 2.07, "20 eV": 6.0, "30 eV": 11.7, "50 eV": 16.5, "70 eV": 17.5, "100 eV": 17.0, "200 eV": 13.5, "500 eV": 7.87, "1000 eV": 4.76}, "its_peak": {"eV": 74, "Å²": 17.5}, "BEB_rate_coefficient_for_Maxwellian_electrons_m³_per_s": {"kT = 2 eV": {"value": 4.5e-16, "with_the_methods'_highest_and_lowest_ionisation_energies": [4.1e-16, 4.5e-16]}, "kT = 3 eV": {"value": 3.3e-15, "with_the_methods'_highest_and_lowest_ionisation_energies": [3.2e-15, 3.3e-15]}, "kT = 5 eV": {"value": 2.2e-14, "with_the_methods'_highest_and_lowest_ionisation_energies": [2.1e-14, 2.2e-14]}, "kT = 10 eV": {"value": 1.2e-13, "with_the_methods'_highest_and_lowest_ionisation_energies": [1.2e-13, 1.2e-13]}}, "on_G₀W₀'s_levels": {"G₀W₀_levels_[binding_eV,kinetic_eV,electrons,make-up]": [[8.7, 15.9, 1, "46% Al 3s, 31% Al 3p"], [10.7, 50.8, 4, "50% O 2p, 30% C 2p"], [12.0, 22.6, 2, "88% Cl 3p"], [12.0, 25.1, 2, "81% Cl 3p"], [12.7, 36.2, 4, "52% C 2p, 29% H 1s"], [13.3, 29.0, 2, "56% C 2p, 41% H 1s"], [13.3, 33.5, 1, "34% Cl 3p, 26% C 2p"], [13.5, 35.4, 1, "34% C 2p, 21% Cl 3p"], [14.0, 26.9, 2, "40% C 2p, 24% Cl 3p"], [14.3, 28.5, 3, "50% C 2p, 29% H 1s"], [14.5, 25.0, 1, "34% Cl 3p, 28% C 2p"], [15.6, 30.2, 4, "60% C 2p, 22% H 1s"], [16.3, 34.3, 2, "52% C 2p"], [18.9, 43.8, 2, "29% O 2p, 21% C 2s"], [22.6, 35.6, 4, "47% C 2s, 32% H 1s"], [24.7, 14.5, 2, "85% Cl 3s"], [25.0, 42.8, 2, "51% C 2s"], [30.5, 66.9, 2, "61% O 2s"], [279.8, 435.5, 8, "99% C 1s", "DFT's"], [522.5, 793.8, 2, "100% O 1s", "DFT's"]], "BEB_cross_section_Å²": {"10 eV": 0.184, "12 eV": 0.673, "15 eV": 2.77, "20 eV": 7.36, "30 eV": 13.7, "50 eV": 18.7, "70 eV": 19.7, "100 eV": 19.0, "200 eV": 14.9, "500 eV": 8.64, "1000 eV": 5.21}, "its_peak": {"eV": 72, "Å²": 19.7}, "BEB_rate_coefficient_for_Maxwellian_electrons_m³_per_s": {"kT = 2 eV": 4.8e-16, "kT = 3 eV": 3.9e-15, "kT = 5 eV": 2.6e-14, "kT = 10 eV": 1.4e-13}, "agreement": "Its first level, at 8.67 eV, is 6% above ωB97M-V's vertical ionisation energy. Its peak is 12% above that on Hartree–Fock's levels, and its rate at kT = 3 eV is 18% above theirs."}, "in_ωB97M-V": {"dipole_moment_D": 1.28, "mean_polarisability_Å³": 14.8}, "atoms_in_ωB97X-D3(BJ)_Å": "Al 0.000 0.000 0.000; Cl -0.558 1.539 -1.347; C 2.210 -3.109 -1.377; C 1.512 -1.793 -1.721; C 0.409 -2.020 -2.758; C 2.523 -0.758 -2.222; O 0.917 -1.308 -0.513; H 1.481 -3.835 -0.986; H 2.694 -3.542 -2.266; H 2.978 -2.942 -0.606; H 0.825 -2.427 -3.693; H -0.335 -2.733 -2.370; H -0.101 -1.072 -2.993; H 2.018 0.192 -2.456; H 3.287 -0.571 -1.452; H 3.029 -1.112 -3.134", "run_times": ["ωB97X-D3(BJ) relaxations of a neutral species, with its vibrations, and its single points in four functionals and with spin–orbit coupling, and its ions at that structure, its Hartree–Fock orbitals and its dipole in small fields, in PySCF (16 atoms): 857 s on 8 vCPUs (AMD EPYC).", "ωB97X-D3(BJ) single points of a neutral and its cation, with the neutral's Hartree–Fock orbitals and G0W0 levels, in PySCF (16 atoms): 184 s on 8 vCPUs (AMD EPYC)."]}